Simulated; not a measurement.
{"formula": "MnRh3Ge2", "space_group": "P6_3/mmc", "property": "relaxed structure and formation energy", "method": {"name": "r²SCAN", "program": "dft", "known_error": "On magnetic metals in our tests, it missed measured formation enthalpies by 0.08 eV per atom and volumes by 2% on average. Its competing phases and elements may have used any of our builds. Put on one zero, their energies agreed within 0.13 meV per atom in nine of ten, but about one magnetic run in fifty ended in another state."}, "notes": ["A learned potential took the relaxation's first steps, and DFT finished it. No distortion of lower symmetry was looked for, except any that an order of spins or orbitals brings, so the crystal may be unstable against one.", "The hull is built from a list of measured and predicted phases of these elements, in the same method. Most of those were relaxed by a learned potential and then loosely by DFT, which in a few left the potential's cell as it was.", "In our tests the cohesive energies of 22 transition metals missed by 0.4 eV per atom on average, and a compound carries its elements' errors in proportion.", "The states at the Fermi level are averaged over about 0.1 eV.", "A label such as Rh1 counts that element's sites, in the structure's order.", "The formation energy is relative to antiferromagnetic δ-Mn (lower in r²SCAN than its usual form), fcc Rh and diamond Ge.", "Our list of phases has no other structure of this formula, so none was compared.", "r²SCAN can give a metal moments that are too large, or that the real one lacks, and can choose the wrong order."], "values": {"formation_energy_eV_per_atom": -0.492, "energy_above_hull_meV_per_atom": 84, "cohesive_energy_eV_per_atom": 5.04, "band_gap_eV": 0.0, "states_at_fermi_level_per_eV_per_atom": 0.42, "unenhanced_sommerfeld_coefficient_mJ_per_K2_per_mol_of_atoms": 0.98, "density_g_per_cm3": 9.69, "volume_Å3_per_atom": 14.53, "magnetic_order": "antiferromagnetic", "kind_of_order_is_decided_in_this_method": true, "net_moment_μB_per_formula_unit": 0.0, "dimensions_of_bonding": 3, "is_polar": false, "nearest_neighbours_Å": {"Rh–Ge": 2.45, "Mn–Rh": 2.8}, "neighbours": {"Mn": "8 Rh (6 at 2.80 and 2 at 2.86 Å) and 6 Ge at 2.98 Å", "Rh1": "6 Ge at 2.67 Å, 6 Rh at 2.83 Å and 2 Mn at 2.86 Å", "Rh2": "4 Ge (3 at 2.45 and 1 at 2.57 Å), 3 Mn at 2.80 Å and 4 Rh (1 at 2.81 and 3 at 2.83 Å)", "Ge": "7 Rh (3 at 2.45, 1 at 2.57 and 3 at 2.67 Å) and 3 Mn at 2.98 Å"}, "shortest_distances_of_other_pairs_Å": {"Ge–Ge": 3.3}, "lowest_mixture_of_other_formulas": [{"formula": "Rh2MnGe", "space_group": "Fm-3m", "share_of_atoms": 0.667, "formation_energy_eV_per_atom": -0.586, "structure_is_from": "the Materials Project"}, {"formula": "RhGe", "space_group": "Pnma", "share_of_atoms": 0.333, "formation_energy_eV_per_atom": -0.558, "structure_is_from": "the Materials Project"}], "energy_above_that_mixture_meV_per_atom": 84}, "structure": {"cell": {"a": 4.197, "c": 11.43}, "sites": [["Mn", "2b", 0, 0, 0.25], ["Rh", "2a", 0, 0, 0], ["Rh", "4f", "1/3", "2/3", 0.1271], ["Ge", "4f", "1/3", "2/3", 0.598]], "relaxed_in": "r²SCAN", "before_relaxation": {"source": "a calculated one from the Alexandria database", "space_group": "P6_3/mmc", "cell": {"a": 4.235, "c": 11.4}, "sites": [["Mn", "2b", 0, 0, 0.25], ["Rh", "2a", 0, 0, 0], ["Rh", "4f", "1/3", "2/3", 0.1279], ["Ge", "4f", "1/3", "2/3", 0.601]]}}, "run_times": {"relaxation_and_ground_state": ["The learned potential PET-OMat, first guess at the structure, which DFT may not use (12 atoms): 11 s on 4 vCPUs (AMD EPYC).", "r²SCAN single point, 7 runs (12 atoms, spin-polarised): from 20 s (72 k-points) to 53 s (243 k-points, light settings) on 4 vCPUs (Intel Xeon), summing to 4.2 min.", "r²SCAN single point, 7 runs (spin-polarised): from 13 s (24 atoms, 162 k-points, light settings) to 92 s (48 atoms, 108 k-points, light settings) on 16 vCPUs (Intel Xeon), summing to 4.4 min.", "r²SCAN relaxation (12 atoms, 324 k-points, spin-polarised, 6 steps): 25 s on 16 vCPUs (Intel Xeon).", "r²SCAN single point with band energies (12 atoms, 720 k-points, bands at 128 k-points, spin-polarised): 49 s on 16 vCPUs (Intel Xeon).", "Together these used 1.8 vCPU-hours."]}}